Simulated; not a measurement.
{"formula": "CaAl4O7", "space_group": "C2/c", "property": "relaxed structure and ground state", "method": {"name": "optB86b-vdW", "program": "VASP 6.6.1", "in_general": "The crystal is relaxed with density functional theory in VASP, a plane-wave PAW code, using optB86b-vdW, a nonlocal van der Waals functional, with spin. DFT starts from a learned potential's guess (PET-MAD or PET-OMat) where that lies near the starting structure, and from the starting structure too where the guess goes far. A few collinear magnetic orders are tried wherever a moment survives, and the relaxation keeps the starting symmetry unless such an order lowers it. All this is at 0 K, for perfectly ordered crystals, without zero-point energy, spin–orbit coupling or a Hubbard U. VASP gives the energies, forces and stresses, and our own optimiser moves the atoms and the cell, with the stress corrected for the finite cutoff."}, "values": {"volume_Å3_per_atom": 12.55, "density_g_per_cm3": 2.87, "formation_energy_eV_per_atom": -3.218, "band_gap_eV": 4.1, "least_direct_gap_eV": 4.1, "magnetic_order": "none"}, "structure": {"cell": {"a": 12.871, "b": 8.915, "c": 5.466, "beta": 106.14}, "sites": [["Ca", "4e", 0, 0.1971, 0.25], ["Al", "8f", 0.1206, 0.4398, 0.7426], ["Al", "8f", 0.1625, 0.086, 0.8062], ["O", "4e", 0, 0.4675, 0.25], ["O", "8f", 0.1151, 0.0565, 0.0754], ["O", "8f", 0.118, 0.2539, 0.646], ["O", "8f", 0.1929, 0.4422, 0.0794]], "relaxed_in": "optB86b-vdW", "starting_structure": "a measured one from the Crystallography Open Database", "before_relaxation": {"space_group": "C2/c", "cell": {"a": 12.886, "b": 8.883, "c": 5.442, "beta": 106.9}, "sites": [["Ca", "4e", 0, 0.1894, 0.25], ["Al", "8f", 0.1212, 0.4414, 0.7419], ["Al", "8f", 0.163, 0.0854, 0.8076], ["O", "4e", 0, 0.4714, 0.25], ["O", "8f", 0.1155, 0.0514, 0.0653], ["O", "8f", 0.1183, 0.2535, 0.6483], ["O", "8f", 0.1952, 0.443, 0.0829]]}}, "measured": ["Measured at 295 K: a = 12.886 Å, b = 8.883 Å, c = 5.442 Å and β = 106.90° (Personal communication to COD, 2012; COD 3500014). The relaxed volume is 1.1% larger. In the measured cell, the relaxed fractional coordinates put every atom within 0.08 Å of its measured place."], "notes_on_the_results": {"notes": ["Relaxed CaAl₄O₇: space group C2/c, 24 atoms in the primitive cell, 12.55 Å³ per atom, 2.87 g/cm³", "Neighbours: Ca has 5 O (2 at 2.33, 2 at 2.34 and 1 at 2.41 Å) [distorted CaO₅ trigonal bipyramid; 2 more O at 3.00 Å]. Al1 and Al2 have 4 O at 1.74 to 1.82 Å [AlO₄ tetrahedron, angles 100 to 121°]. O1, O2 and O3 have 2 Al at 1.74 to 1.77 Å (124 to 134° apart) and 1 Ca at 2.33 to 2.41 Å. O4 has 3 Al (1 at 1.80, 1 at 1.81 and 1 at 1.82 Å). The shortest Al–Al distance is 2.94 Å and Ca–Al 3.24 Å.", "Formation energy: −3.218 eV per atom, from fcc Ca (space group Fm-3m), fcc Al (space group Fm-3m) and O₂ molecules.", "Magnetism: no moments survive from a start with parallel spins.", "Band gap (optB86b-vdW): 4.10 eV, direct, at Γ."]}, "run_times": {"this_calculation": ["VASP, optB86b-vdW single point, 2 runs (24 atoms): 1.8 min (75 k-points) and 2.4 min (24 k-points, spin-polarised, light settings) on 32 vCPUs (AMD EPYC).", "The learned potential PET-OMat, finite-difference Hessian to precondition DFT's relaxation (24 atoms): 20 s on 4 vCPUs (Intel Xeon).", "VASP, optB86b-vdW relaxation (24 atoms, 24 k-points, 4 steps): 3.4 min on 32 vCPUs (AMD EPYC).", "VASP, optB86b-vdW single point with band energies (24 atoms, 36 k-points, bands at 83 k-points): 2.3 min on 32 vCPUs (AMD EPYC).", "Together these used 5.2 vCPU-hours."]}}